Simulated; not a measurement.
{"material": "Ni₂In on InP(001)", "family": "metallic compounds on III–V and II–VI semiconductors", "design": {"semiconductor": "InP", "face": "(001)", "contact": "Ni2In"}, "name": "Ni₂In on InP(001)", "semiconductor": "InP", "semiconductor_face": "(001)", "contact": "Ni2In", "contact_structure": "relaxed from COD 7063465", "contact_space_group": "P6_3/mmc", "spin": "none, so any magnetic order is left out", "terminating_element": null, "segregated_element": null, "method": "Periodic cells of alternating semiconductor and contact, each with two interfaces and its own orientation of the contact, which takes the strain. The learned potential PET-MAD chose each cell's endings and arrangement. Our DFT code then relaxed all but the semiconductor's middle in r²SCAN (PAW, 480 eV). A barrier joins r²SCAN's Fermi level to the bulk's HSE06 band edges through the electrostatic potential in that middle, with spin–orbit coupling in the valence edge. It and the interface energy are means of the cell's two interfaces. The interface energy is against the bulk semiconductor and the strained contact, whose strain energy is the learned potential's, at the chemical potentials given, which are in the middle of any range that is left free, and against the pure element for any added atoms. That with no reservoir has each cell at the potentials that favour it least, of those that the two crystals allow. A relaxation has settled once its forces are under 0.12 eV/Å and the next step promises under 0.03 eV, or once they are under 0.35 eV/Å and two steps have gained under 0.03 eV.", "check_against_measurements": {"summary": "This method failed its comparison with measurements on such contacts. Against 47 published barriers of cleanly laid contacts on III–V crystals, nearly all pure metals and two on an antimony-covered face, it was 0.30 eV off (root mean square), and 0.19 eV too low on average. The difference between two contacts on one crystal was 0.22 eV off, which is worse than the 0.17 eV of predicting none, though the difference between two semiconductors under one metal did beat that. These compounds, the ordered alloys and interface energies are unchecked. So these values are this method's, and aren't known to be a real contact's.", "properties": {}}, "notes": ["every interface is clean and at 0 K; the search lets the outer 3 to 4 Å of each crystal mix, which for a reactive metal can take up most or all of the contact, as that may be only 11 Å thick", "the search is short and can miss the lowest arrangement, and the barriers have no image lowering or band bending", "the k-mesh is shifted to leave out the zone's centre, so states at a band's very edge aren't sampled; a negative barrier means that the Fermi level lies in the band, and its size is rough", "VASP supplied the band edges' small steps from the k-mesh to the true extrema, and the spin–orbit shift"], "caution": "Some of these results are doubtful; see the notes after them.", "electron_barrier_eV": 0.34, "hole_barrier_eV": 0.99, "hse06_band_gap_eV": 1.34, "interface_energy_J_per_m2": 0.28, "interface_energy_with_no_reservoir_J_per_m2": 0.29, "values_are": "means over the cells", "cells_without_a_result": 0, "barrier_standard_error_eV": 0.1, "barrier_standard_error_is": "from the 0.14 eV by which such a contact's cells usually scatter", "chemical_potentials_against_the_elements_eV": {"In": -0.02, "P": -0.74, "Ni": -0.01}, "cells": [{"contact_face": "(10-11)", "contact_strains_percent": [3.7, 3.2], "area_angstrom2": 87.1, "formula": "In64Ni60P46", "electron_barrier_eV": 0.44, "hole_barrier_eV": 0.9, "interface_energy_J_per_m2": 0.28, "rough_electron_barriers_at_the_semiconductors_upper_and_lower_faces_from_the_field_in_its_middle_eV": [0.51, 0.37], "k_mesh": [4, 4, 1], "largest_force_eV_per_angstrom": 0.085, "relaxation_settled": true, "thickest_mixed_layer_angstrom": 1.2, "contact_atoms": 84, "contact_atoms_over_3.6_angstrom_from_the_semiconductors": 45, "structure_from_the_learned_potential": {"lattice_angstrom": [[4.174, 8.349, 0.0], [-8.349, 4.174, 0.0], [-1.822, 0.817, 37.439]], "species": ["Ni", "Ni", "Ni", "Ni", "Ni", "Ni", "Ni", "Ni", "Ni", "In", "In", "Ni", "Ni", "Ni", "In", "In", "In", "In", "Ni", "Ni", "Ni", "P", "Ni", "Ni", "Ni", "Ni", "Ni", "P", "P", "Ni", "P", "P", "Ni", "Ni", "In", "In", "In", "In", "In", "P", "P", "P", "P", "P", "In", "In", "In", "In", "In", "P", "P", "P", "P", "P", "In", "In", "In", "In", "In", "P", "P", "P", "P", "P", "In", "In", "In", "In", "In", "P", "P", "P", "P", "P", "In", "In", "In", "In", "In", "P", "P", "P", "P", "P", "In", "In", "In", "In", "In", "P", "P", "P", "P", "P", "In", "In", "In", "In", "In", "P", "P", "P", "P", "P", "In", "In", "In", "In", "In", "P", "P", "Ni", "P", "Ni", "Ni", "Ni", "P", "Ni", "P", "P", "Ni", "Ni", "Ni", "Ni", "Ni", "In", "In", "In", "In", "Ni", "Ni", "In", "Ni", "In", "Ni", "Ni", "Ni", "Ni", "Ni", "Ni", "Ni", "Ni", "Ni", "In", "In", "In", "Ni", "Ni", "Ni", "In", "In", "In", "Ni", "Ni", "Ni", "Ni", "Ni", "Ni", "Ni", "Ni", "Ni", "In", "In", "In", "Ni", "Ni", "Ni", "In", "In", "In"], "cartesian_positions_angstrom": [[-1.895, 6.578, -15.834], [2.513, 8.135, -15.873], [-4.583, 8.259, -15.75], [-0.5, 9.635, -15.791], [-2.877, 3.967, -15.783], [-0.399, 2.302, -15.808], [-2.952, 10.598, -15.623], [1.49, 5.608, -15.597], [-6.138, 5.713, -15.445], [-0.703, 4.672, -14.609], [-5.163, 3.442, -14.434], [-3.886, 6.095, -14.364], [0.364, 7.731, -14.369], [-8.021, 4.56, -14.316], [-2.366, 1.739, -14.289], [-5.038, 10.558, -14.117], [-2.372, 8.422, -14.086], [-6.209, 7.667, -13.791], [0.995, 5.918, -12.844], [-6.049, 5.252, -12.789], [-2.821, 10.753, -12.734], [-3.798, 5.045, -12.511], [2.209, 8.317, -12.476], [-2.216, 3.628, -12.546], [-0.052, 9.902, -12.468], [-1.624, 6.099, -12.583], [-0.166, 2.212, -12.505], [-0.055, 7.75, -12.249], [-8.049, 4.267, -12.163], [-4.219, 7.057, -11.883], [-0.215, 4.344, -11.875], [-4.087, 9.233, -11.648], [-2.005, 8.402, -11.353], [1.913, 4.208, -11.258], [-2.376, 2.011, -10.575], [-1.476, 10.743, -10.479], [2.358, 6.572, -10.471], [-6.14, 6.07, -10.31], [-2.459, 6.172, -10.084], [2.009, 4.214, -8.967], [-2.039, 8.463, -8.952], [-2.154, 4.026, -8.834], [2.104, 8.466, -8.832], [-6.199, 4.135, -8.738], [-0.024, 8.303, -7.401], [-4.13, 4.171, -7.234], [-4.198, 8.391, -7.532], [-0.012, -0.002, -7.336], [-0.015, 4.166, -7.435], [-4.175, 2.03, -5.881], [-4.17, 6.34, -5.925], [-4.18, 10.407, -5.924], [0.008, 2.105, -5.907], [-0.002, 6.229, -5.918], [2.087, 6.262, -4.428], [-2.087, 2.087, -4.428], [-2.087, 6.262, -4.428], [-2.087, 10.436, -4.428], [-6.262, 6.262, -4.428], [2.087, 8.349, -2.952], [-2.087, 4.174, -2.952], [-2.087, 8.349, -2.952], [-6.262, 4.174, -2.952], [2.087, 4.174, -2.952], [-4.174, 8.349, -1.476], [0.0, 0.0, -1.476], [0.0, 4.174, -1.476], [0.0, 8.349, -1.476], [-4.174, 4.174, -1.476], [-4.174, 10.436, 0.0], [0.0, 2.087, 0.0], [0.0, 6.262, 0.0], [-4.174, 2.087, 0.0], [-4.174, 6.262, 0.0], [-2.087, 6.262, 1.476], [-2.087, 10.436, 1.476], [-6.262, 6.262, 1.476], [2.087, 6.262, 1.476], [-2.087, 2.087, 1.476], [-2.087, 8.349, 2.952], [-6.262, 4.174, 2.952], [2.087, 4.174, 2.952], [2.087, 8.349, 2.952], [-2.087, 4.174, 2.952], [0.0, 4.174, 4.428], [0.0, 8.349, 4.428], [-4.174, 4.174, 4.428], [-4.174, 8.349, 4.428], [0.0, 0.0, 4.428], [0.021, 6.26, 5.893], [-4.2, 2.093, 5.899], [-4.159, 6.251, 5.903], [-4.139, 10.437, 5.936], [-0.054, 2.09, 5.908], [-6.284, 6.226, 7.321], [2.098, 6.243, 7.377], [-2.156, 2.109, 7.404], [-2.05, 6.218, 7.368], [-2.052, 10.511, 7.447], [1.984, 4.117, 8.785], [2.157, 8.334, 8.852], [-2.039, 8.342, 8.819], [-6.194, 4.252, 8.949], [-2.182, 4.192, 8.931], [-4.225, 8.2, 10.146], [0.028, 8.215, 10.279], [-0.094, 3.584, 10.308], [0.051, 0.292, 10.402], [-4.152, 4.931, 10.5], [-4.516, 10.156, 11.935], [0.347, 5.539, 11.89], [1.754, 7.156, 11.981], [-4.658, 2.827, 12.08], [-4.122, 6.993, 12.357], [-0.039, 1.955, 12.354], [-6.157, 8.924, 12.998], [-6.258, 6.649, 12.693], [-0.084, 9.09, 12.673], [2.222, 9.25, 12.661], [-2.212, 8.138, 12.804], [-2.398, 10.363, 12.983], [-2.693, 2.864, 13.189], [-4.937, 4.716, 13.126], [-0.708, 6.651, 13.394], [3.81, 7.777, 13.112], [-0.278, 3.992, 14.219], [-2.872, 5.586, 14.367], [1.532, 7.169, 14.587], [-6.996, 4.57, 14.648], [-5.436, 6.924, 14.668], [-1.217, 1.33, 14.659], [-4.216, 9.37, 14.788], [-1.567, 8.5, 14.833], [-4.531, 2.574, 14.91], [1.665, 4.761, 15.754], [-0.644, 6.362, 15.952], [-2.204, 3.33, 15.886], [3.67, 7.539, 16.108], [0.581, 2.429, 16.127], [-2.444, 10.549, 16.288], [-4.724, 4.931, 16.145], [-3.353, 7.356, 16.212], [0.645, 8.946, 16.186], [-5.605, 7.173, 17.37], [-1.468, 8.479, 17.498], [-1.432, 1.356, 17.342], [-4.335, 9.542, 17.471], [-4.257, 2.734, 17.507], [-0.125, 4.296, 17.437], [-6.803, 4.357, 17.668], [-2.512, 5.304, 17.565], [1.536, 6.733, 17.526], [1.754, 4.712, 19.012], [-2.386, 10.458, 18.885], [-2.16, 3.18, 18.939], [-3.501, 7.386, 18.921], [0.729, 8.918, 18.928], [0.496, 2.338, 18.797], [-4.656, 4.985, 18.902], [-0.544, 6.414, 18.947], [3.659, 7.521, 18.79], [-4.385, 9.547, 20.145], [-4.392, 2.744, 20.13], [-0.31, 4.305, 20.376], [-6.969, 4.19, 20.336], [-2.674, 5.461, 20.271], [1.539, 6.938, 20.286], [-5.863, 6.707, 20.424], [-1.526, 8.216, 20.459], [-1.203, 1.028, 20.417]]}, "structure_relaxed_in_r2scan": {"lattice_angstrom": [[4.174, 8.349, 0.0], [-8.349, 4.174, 0.0], [-1.805, 0.807, 37.427]], "species": ["Ni", "Ni", "Ni", "Ni", "Ni", "Ni", "Ni", "Ni", "Ni", "In", "In", "Ni", "Ni", "Ni", "In", "In", "In", "In", "Ni", "Ni", "Ni", "P", "Ni", "Ni", "Ni", "Ni", "Ni", "P", "P", "Ni", "P", "P", "Ni", "Ni", "In", "In", "In", "In", "In", "P", "P", "P", "P", "P", "In", "In", "In", "In", "In", "P", "P", "P", "P", "P", "In", "In", "In", "In", "In", "P", "P", "P", "P", "P", "In", "In", "In", "In", "In", "P", "P", "P", "P", "P", "In", "In", "In", "In", "In", "P", "P", "P", "P", "P", "In", "In", "In", "In", "In", "P", "P", "P", "P", "P", "In", "In", "In", "In", "In", "P", "P", "P", "P", "P", "In", "In", "In", "In", "In", "P", "P", "Ni", "P", "Ni", "Ni", "Ni", "P", "Ni", "P", "P", "Ni", "Ni", "Ni", "Ni", "Ni", "In", "In", "In", "In", "Ni", "Ni", "In", "Ni", "In", "Ni", "Ni", "Ni", "Ni", "Ni", "Ni", "Ni", "Ni", "Ni", "In", "In", "In", "Ni", "Ni", "Ni", "In", "In", "In", "Ni", "Ni", "Ni", "Ni", "Ni", "Ni", "Ni", "Ni", "Ni", "In", "In", "In", "Ni", "Ni", "Ni", "In", "In", "In"], "cartesian_positions_angstrom": [[-1.876, 6.538, -15.79], [2.52, 8.124, -15.882], [-4.623, 8.274, -15.744], [-0.52, 9.664, -15.795], [-2.884, 3.969, -15.804], [-0.374, 2.278, -15.768], [-2.945, 10.625, -15.626], [1.44, 5.628, -15.592], [-6.168, 5.752, -15.437], [-0.712, 4.605, -14.584], [-5.14, 3.496, -14.452], [-3.904, 6.128, -14.345], [0.385, 7.731, -14.382], [-8.013, 4.518, -14.359], [-2.419, 1.735, -14.322], [-5.04, 10.525, -14.117], [-2.376, 8.42, -14.084], [-6.197, 7.674, -13.754], [0.97, 5.907, -12.848], [-6.07, 5.254, -12.757], [-2.798, 10.781, -12.797], [-3.813, 5.076, -12.486], [2.212, 8.299, -12.543], [-2.27, 3.623, -12.547], [-0.045, 9.908, -12.453], [-1.628, 6.092, -12.615], [-0.205, 2.242, -12.744], [-0.061, 7.746, -12.275], [-8.061, 4.306, -12.208], [-4.201, 7.086, -11.877], [-0.251, 4.307, -11.871], [-4.042, 9.282, -11.63], [-1.97, 8.404, -11.339], [1.842, 4.202, -11.236], [-2.357, 1.99, -10.589], [-1.531, 10.772, -10.512], [2.398, 6.559, -10.497], [-5.991, 6.113, -10.244], [-2.478, 6.175, -10.088], [2.008, 4.242, -8.945], [-2.028, 8.464, -8.934], [-2.151, 4.02, -8.843], [2.111, 8.443, -8.849], [-6.201, 4.136, -8.742], [-0.011, 8.304, -7.398], [-4.122, 4.16, -7.238], [-4.185, 8.39, -7.527], [-0.015, 0.001, -7.334], [-0.023, 4.159, -7.425], [-4.174, 2.028, -5.873], [-4.169, 6.333, -5.922], [-4.181, 10.409, -5.922], [0.007, 2.1, -5.9], [-0.002, 6.232, -5.912], [2.087, 6.262, -4.428], [-2.087, 2.087, -4.428], [-2.087, 6.262, -4.428], [-2.087, 10.436, -4.428], [-6.262, 6.262, -4.428], [2.087, 8.349, -2.952], [-2.087, 4.174, -2.952], [-2.087, 8.349, -2.952], [-6.262, 4.174, -2.952], [2.087, 4.174, -2.952], [-4.174, 8.349, -1.476], [0.0, 0.0, -1.476], [0.0, 4.174, -1.476], [0.0, 8.349, -1.476], [-4.174, 4.174, -1.476], [-4.174, 10.436, 0.0], [0.0, 2.087, 0.0], [0.0, 6.262, 0.0], [-4.174, 2.087, 0.0], [-4.174, 6.262, 0.0], [-2.087, 6.262, 1.476], [-2.087, 10.436, 1.476], [-6.262, 6.262, 1.476], [2.087, 6.262, 1.476], [-2.087, 2.087, 1.476], [-2.087, 8.349, 2.952], [-6.262, 4.174, 2.952], [2.087, 4.174, 2.952], [2.087, 8.349, 2.952], [-2.087, 4.174, 2.952], [0.0, 4.174, 4.428], [0.0, 8.349, 4.428], [-4.174, 4.174, 4.428], [-4.174, 8.349, 4.428], [0.0, 0.0, 4.428], [0.014, 6.264, 5.885], [-4.205, 2.095, 5.886], [-4.162, 6.252, 5.901], [-4.14, 10.437, 5.935], [-0.06, 2.093, 5.898], [-6.293, 6.223, 7.32], [2.091, 6.25, 7.372], [-2.168, 2.128, 7.393], [-2.049, 6.219, 7.371], [-2.047, 10.513, 7.448], [1.966, 4.119, 8.778], [2.143, 8.358, 8.826], [-2.04, 8.344, 8.824], [-6.199, 4.254, 8.957], [-2.189, 4.197, 8.934], [-4.242, 8.229, 10.129], [0.036, 8.182, 10.281], [-0.097, 3.582, 10.313], [0.026, 0.196, 10.408], [-4.168, 4.954, 10.503], [-4.508, 10.183, 11.869], [0.322, 5.534, 11.898], [1.706, 7.176, 12.01], [-4.62, 2.815, 12.052], [-4.15, 6.992, 12.322], [-0.026, 1.907, 12.31], [-6.142, 8.954, 12.995], [-6.285, 6.689, 12.674], [-0.097, 9.084, 12.685], [2.232, 9.261, 12.686], [-2.241, 8.107, 12.838], [-2.344, 10.346, 12.972], [-2.698, 2.874, 13.227], [-4.948, 4.696, 13.103], [-0.714, 6.659, 13.44], [3.824, 7.749, 13.097], [-0.254, 3.997, 14.242], [-2.883, 5.577, 14.358], [1.568, 7.154, 14.591], [-6.996, 4.572, 14.654], [-5.443, 6.919, 14.641], [-1.15, 1.34, 14.656], [-4.214, 9.363, 14.793], [-1.593, 8.512, 14.853], [-4.553, 2.567, 14.906], [1.671, 4.767, 15.805], [-0.638, 6.414, 15.992], [-2.232, 3.318, 15.87], [3.669, 7.512, 16.145], [0.609, 2.442, 16.156], [-2.453, 10.555, 16.314], [-4.721, 4.918, 16.137], [-3.32, 7.338, 16.232], [0.642, 8.919, 16.176], [-5.573, 7.144, 17.367], [-1.468, 8.506, 17.52], [-1.421, 1.354, 17.322], [-4.321, 9.521, 17.497], [-4.251, 2.726, 17.51], [-0.124, 4.291, 17.448], [-6.807, 4.369, 17.661], [-2.522, 5.276, 17.559], [1.539, 6.746, 17.534], [1.782, 4.707, 18.986], [-2.402, 10.478, 18.916], [-2.138, 3.16, 18.961], [-3.494, 7.357, 18.942], [0.758, 8.914, 18.922], [0.507, 2.344, 18.798], [-4.659, 4.982, 18.942], [-0.556, 6.428, 18.932], [3.662, 7.491, 18.804], [-4.382, 9.518, 20.173], [-4.372, 2.722, 20.122], [-0.295, 4.316, 20.363], [-6.944, 4.221, 20.312], [-2.653, 5.458, 20.273], [1.528, 6.927, 20.286], [-5.863, 6.734, 20.442], [-1.535, 8.235, 20.452], [-1.173, 1.021, 20.387]]}}, {"contact_face": "(10-11)", "contact_strains_percent": [-1.6, -2.1], "area_angstrom2": 104.6, "formula": "In80Ni75P55", "electron_barrier_eV": 0.25, "hole_barrier_eV": 1.09, "interface_energy_J_per_m2": 0.28, "rough_electron_barriers_at_the_semiconductors_upper_and_lower_faces_from_the_field_in_its_middle_eV": [0.35, 0.15], "k_mesh": [4, 2, 1], "largest_force_eV_per_angstrom": 0.052, "relaxation_settled": true, "thickest_mixed_layer_angstrom": 1.5, "contact_atoms": 107, "contact_atoms_over_3.6_angstrom_from_the_semiconductors": 64, "structure_from_the_learned_potential": {"lattice_angstrom": [[8.349, 0.0, 0.0], [0.0, 12.523, 0.0], [0.085, 3.683, 38.528]], "species": ["Ni", "Ni", "Ni", "Ni", "Ni", "Ni", "Ni", "Ni", "Ni", "Ni", "Ni", "Ni", "Ni", "In", "In", "Ni", "In", "In", "Ni", "Ni", "In", "In", "In", "In", "Ni", "Ni", "Ni", "Ni", "Ni", "Ni", "Ni", "Ni", "P", "Ni", "Ni", "P", "P", "P", "P", "P", "P", "In", "In", "In", "In", "In", "In", "P", "P", "P", "P", "P", "P", "In", "In", "In", "In", "In", "In", "P", "P", "P", "P", "P", "P", "In", "In", "In", "In", "In", "In", "P", "P", "P", "P", "P", "P", "In", "In", "In", "In", "In", "In", "P", "P", "P", "P", "P", "P", "In", "In", "In", "In", "In", "In", "P", "P", "P", "P", "P", "P", "In", "In", "In", "In", "In", "In", "P", "P", "P", "P", "P", "P", "In", "In", "In", "In", "In", "In", "P", "P", "P", "P", "P", "P", "In", "In", "In", "In", "In", "In", "Ni", "P", "P", "Ni", "Ni", "Ni", "P", "P", "Ni", "Ni", "P", "P", "Ni", "Ni", "Ni", "Ni", "Ni", "Ni", "Ni", "In", "In", "In", "In", "Ni", "In", "Ni", "In", "In", "Ni", "Ni", "In", "Ni", "Ni", "Ni", "Ni", "Ni", "Ni", "Ni", "Ni", "Ni", "Ni", "Ni", "Ni", "In", "In", "In", "In", "Ni", "Ni", "Ni", "Ni", "In", "In", "In", "In", "Ni", "Ni", "Ni", "Ni", "Ni", "Ni", "Ni", "Ni", "Ni", "Ni", "Ni", "Ni", "In", "In", "In", "In", "Ni", "Ni", "Ni", "Ni", "In", "In", "In", "In"], "cartesian_positions_angstrom": [[8.173, 4.337, -16.366], [4.099, 4.325, -16.328], [6.215, 10.69, -16.147], [2.033, 6.35, -16.267], [2.082, 10.338, -15.997], [6.092, 6.232, -16.083], [4.139, 0.061, -16.094], [8.348, 0.049, -16.074], [2.116, 1.984, -16.038], [6.182, 2.196, -16.089], [3.724, 8.327, -15.835], [0.463, 8.393, -15.786], [1.974, 4.207, -14.799], [6.229, 8.522, -14.868], [8.324, 2.389, -14.744], [6.222, 4.261, -14.658], [4.136, 2.466, -14.621], [0.056, 6.103, -14.57], [8.296, 10.543, -14.489], [4.195, 10.521, -14.465], [3.932, 6.024, -14.466], [6.21, 12.532, -14.439], [2.098, 12.318, -14.359], [2.102, 8.798, -13.873], [6.256, 6.407, -13.074], [8.089, 8.406, -13.013], [8.306, 0.219, -12.986], [4.425, 8.368, -12.942], [6.304, 2.226, -12.92], [4.183, 0.212, -12.871], [6.254, 10.374, -12.888], [2.114, 2.044, -12.836], [1.524, 4.181, -12.723], [7.7, 4.342, -12.573], [4.97, 4.314, -12.53], [0.039, 10.568, -12.272], [4.121, 10.543, -12.245], [4.223, 2.246, -11.901], [8.32, 2.165, -11.91], [4.316, 6.413, -11.844], [8.159, 6.535, -11.835], [2.074, 10.4, -10.527], [2.077, 6.152, -10.548], [6.258, 10.392, -10.394], [6.247, 2.081, -10.212], [2.106, 2.069, -10.205], [6.245, 6.272, -10.158], [2.081, 8.316, -9.001], [2.091, 12.425, -8.902], [6.27, 12.454, -8.873], [2.086, 4.201, -8.846], [6.254, 8.417, -8.802], [6.269, 4.162, -8.762], [4.168, 12.493, -7.391], [4.149, 4.186, -7.338], [4.107, 8.371, -7.418], [0.015, 12.491, -7.389], [0.029, 4.184, -7.333], [0.053, 8.367, -7.42], [4.17, 2.066, -5.921], [4.168, 6.292, -5.916], [4.166, 10.427, -5.908], [0.007, 2.063, -5.918], [0.008, 6.29, -5.914], [0.01, 10.424, -5.909], [6.262, 10.436, -4.428], [6.262, 2.087, -4.428], [6.262, 6.262, -4.428], [2.087, 10.436, -4.428], [2.087, 2.087, -4.428], [2.087, 6.262, -4.428], [6.262, 0.0, -2.952], [6.262, 4.174, -2.952], [6.262, 8.349, -2.952], [2.087, 0.0, -2.952], [2.087, 4.174, -2.952], [2.087, 8.349, -2.952], [0.0, 8.349, -1.476], [0.0, 12.524, -1.476], [0.0, 4.174, -1.476], [4.174, 8.349, -1.476], [4.174, 12.524, -1.476], [4.174, 4.174, -1.476], [0.0, 10.436, 0.0], [0.0, 2.087, 0.0], [0.0, 6.262, 0.0], [4.174, 10.436, 0.0], [4.174, 2.087, 0.0], [4.174, 6.262, 0.0], [2.087, 6.262, 1.476], [2.087, 10.436, 1.476], [2.087, 2.087, 1.476], [6.262, 6.262, 1.476], [6.262, 10.436, 1.476], [6.262, 2.087, 1.476], [2.087, 8.349, 2.952], [2.087, 0.0, 2.952], [2.087, 4.174, 2.952], [6.262, 8.349, 2.952], [6.262, 0.0, 2.952], [6.262, 4.174, 2.952], [4.174, 4.174, 4.428], [4.174, 8.349, 4.428], [4.174, 12.524, 4.428], [0.0, 4.174, 4.428], [0.0, 8.349, 4.428], [0.0, 0.0, 4.428], [4.16, 6.252, 5.891], [4.15, 10.446, 5.919], [4.201, 2.091, 5.898], [0.004, 6.252, 5.921], [0.018, 10.438, 5.928], [-0.006, 2.087, 5.916], [6.26, 2.142, 7.407], [6.237, 6.149, 7.348], [6.256, 10.44, 7.357], [2.109, 2.122, 7.348], [2.102, 6.265, 7.396], [2.086, 10.478, 7.442], [6.163, 8.302, 8.727], [2.125, 0.086, 8.891], [6.263, 0.014, 8.862], [2.113, 4.158, 8.864], [6.258, 4.137, 8.976], [2.1, 8.401, 8.955], [8.235, 7.653, 10.004], [4.226, 7.668, 10.269], [8.333, 0.242, 10.304], [4.259, 0.02, 10.387], [8.443, 4.486, 10.409], [4.081, 4.315, 10.494], [2.133, 9.29, 11.244], [4.017, 10.295, 11.994], [0.451, 10.666, 11.79], [2.389, 11.721, 12.002], [4.971, 6.049, 12.118], [8.179, 6.292, 12.184], [0.018, 1.991, 12.346], [4.316, 1.719, 12.398], [2.447, 5.669, 12.546], [5.899, 9.759, 13.004], [6.328, 7.586, 12.72], [1.712, 7.654, 12.731], [-0.168, 8.714, 12.356], [3.854, 8.176, 12.807], [2.189, 1.83, 12.994], [4.047, 3.759, 13.056], [0.674, 3.958, 12.971], [0.084, 12.401, 13.054], [6.358, 1.818, 13.296], [6.534, 4.402, 13.314], [2.283, 12.223, 14.48], [4.126, 6.091, 14.579], [6.09, 12.087, 14.386], [0.209, 1.816, 14.631], [0.243, 6.118, 14.705], [4.201, 1.638, 14.642], [4.096, 9.778, 14.923], [-0.048, 9.959, 14.612], [6.26, 7.97, 14.844], [2.096, 8.005, 14.858], [2.256, 3.638, 15.086], [6.403, 1.755, 15.854], [5.16, 3.818, 15.516], [7.685, 3.863, 15.661], [0.123, 12.205, 16.046], [1.934, 10.199, 16.17], [6.292, 10.095, 16.224], [6.342, 5.929, 16.212], [4.148, 12.084, 16.288], [2.165, 1.416, 16.306], [4.202, 7.762, 16.466], [-0.016, 8.061, 16.351], [2.182, 5.975, 16.422], [2.081, 8.173, 17.752], [6.278, 8.105, 17.793], [4.318, 2.031, 17.457], [0.042, 2.01, 17.515], [4.156, 10.024, 17.8], [0.008, 10.134, 17.78], [6.358, 3.751, 17.757], [2.139, 3.733, 17.803], [0.046, 5.591, 17.791], [4.293, 5.435, 17.731], [2.108, 11.951, 17.976], [6.382, 12.221, 17.556], [2.196, 5.792, 19.188], [6.324, 5.856, 19.241], [4.394, 12.268, 19.069], [-0.088, 12.265, 19.192], [4.135, 7.807, 19.283], [0.012, 7.985, 19.338], [6.329, 1.701, 19.34], [2.155, 1.709, 19.235], [1.987, 9.946, 19.512], [6.271, 10.288, 19.176], [4.235, 3.602, 19.458], [0.057, 3.659, 19.447], [4.218, 10.289, 20.704], [-0.114, 10.339, 20.842], [6.324, 3.918, 20.83], [2.142, 3.807, 20.837], [6.26, 12.176, 20.886], [2.124, 12.126, 20.775], [0.054, 5.813, 20.851], [4.208, 5.786, 20.845], [2.071, 7.688, 20.906], [6.221, 7.834, 20.799], [4.205, 1.418, 20.989], [0.073, 1.453, 21.026]]}, "structure_relaxed_in_r2scan": {"lattice_angstrom": [[8.349, 0.0, 0.0], [0.0, 12.523, 0.0], [0.082, 3.667, 38.509]], "species": ["Ni", "Ni", "Ni", "Ni", "Ni", "Ni", "Ni", "Ni", "Ni", "Ni", "Ni", "Ni", "Ni", "In", "In", "Ni", "In", "In", "Ni", "Ni", "In", "In", "In", "In", "Ni", "Ni", "Ni", "Ni", "Ni", "Ni", "Ni", "Ni", "P", "Ni", "Ni", "P", "P", "P", "P", "P", "P", "In", "In", "In", "In", "In", "In", "P", "P", "P", "P", "P", "P", "In", "In", "In", "In", "In", "In", "P", "P", "P", "P", "P", "P", "In", "In", "In", "In", "In", "In", "P", "P", "P", "P", "P", "P", "In", "In", "In", "In", "In", "In", "P", "P", "P", "P", "P", "P", "In", "In", "In", "In", "In", "In", "P", "P", "P", "P", "P", "P", "In", "In", "In", "In", "In", "In", "P", "P", "P", "P", "P", "P", "In", "In", "In", "In", "In", "In", "P", "P", "P", "P", "P", "P", "In", "In", "In", "In", "In", "In", "Ni", "P", "P", "Ni", "Ni", "Ni", "P", "P", "Ni", "Ni", "P", "P", "Ni", "Ni", "Ni", "Ni", "Ni", "Ni", "Ni", "In", "In", "In", "In", "Ni", "In", "Ni", "In", "In", "Ni", "Ni", "In", "Ni", "Ni", "Ni", "Ni", "Ni", "Ni", "Ni", "Ni", "Ni", "Ni", "Ni", "Ni", "In", "In", "In", "In", "Ni", "Ni", "Ni", "Ni", "In", "In", "In", "In", "Ni", "Ni", "Ni", "Ni", "Ni", "Ni", "Ni", "Ni", "Ni", "Ni", "Ni", "Ni", "In", "In", "In", "In", "Ni", "Ni", "Ni", "Ni", "In", "In", "In", "In"], "cartesian_positions_angstrom": [[8.154, 4.325, -16.349], [4.092, 4.311, -16.328], [6.228, 10.701, -16.186], [2.032, 6.357, -16.24], [2.085, 10.354, -16.016], [6.089, 6.257, -16.073], [4.158, 0.066, -16.097], [8.33, 0.068, -16.096], [2.107, 1.992, -16.038], [6.202, 2.184, -16.099], [3.774, 8.33, -15.842], [0.421, 8.406, -15.793], [1.988, 4.211, -14.776], [6.234, 8.557, -14.847], [8.328, 2.383, -14.721], [6.221, 4.258, -14.664], [4.146, 2.443, -14.628], [0.056, 6.104, -14.558], [8.291, 10.562, -14.509], [4.203, 10.535, -14.489], [3.943, 6.032, -14.474], [6.219, 12.515, -14.429], [2.09, 12.316, -14.344], [2.102, 8.797, -13.908], [6.246, 6.433, -13.087], [8.095, 8.42, -13.008], [8.302, 0.229, -12.944], [4.413, 8.385, -12.942], [6.294, 2.204, -12.914], [4.18, 0.221, -12.859], [6.253, 10.379, -12.894], [2.13, 2.038, -12.784], [1.531, 4.177, -12.697], [7.693, 4.368, -12.573], [4.935, 4.327, -12.555], [0.039, 10.569, -12.272], [4.123, 10.542, -12.253], [4.246, 2.264, -11.912], [8.31, 2.206, -11.904], [4.318, 6.425, -11.842], [8.139, 6.557, -11.822], [2.075, 10.402, -10.57], [2.061, 6.154, -10.574], [6.26, 10.386, -10.407], [6.252, 2.066, -10.221], [2.099, 2.072, -10.198], [6.231, 6.264, -10.158], [2.083, 8.316, -9.02], [2.091, 12.422, -8.916], [6.27, 12.448, -8.87], [2.088, 4.214, -8.849], [6.253, 8.41, -8.805], [6.268, 4.15, -8.764], [4.163, 12.494, -7.397], [4.152, 4.183, -7.339], [4.099, 8.372, -7.43], [0.021, 12.492, -7.394], [0.029, 4.18, -7.335], [0.064, 8.366, -7.434], [4.168, 2.064, -5.912], [4.167, 6.293, -5.911], [4.165, 10.427, -5.904], [0.007, 2.062, -5.91], [0.007, 6.292, -5.91], [0.009, 10.422, -5.905], [6.262, 10.436, -4.428], [6.262, 2.087, -4.428], [6.262, 6.262, -4.428], [2.087, 10.436, -4.428], [2.087, 2.087, -4.428], [2.087, 6.262, -4.428], [6.262, 0.0, -2.952], [6.262, 4.174, -2.952], [6.262, 8.349, -2.952], [2.087, 0.0, -2.952], [2.087, 4.174, -2.952], [2.087, 8.349, -2.952], [0.0, 8.349, -1.476], [0.0, 12.524, -1.476], [0.0, 4.174, -1.476], [4.174, 8.349, -1.476], [4.174, 12.524, -1.476], [4.174, 4.174, -1.476], [0.0, 10.436, 0.0], [0.0, 2.087, 0.0], [0.0, 6.262, 0.0], [4.174, 10.436, 0.0], [4.174, 2.087, 0.0], [4.174, 6.262, 0.0], [2.087, 6.262, 1.476], [2.087, 10.436, 1.476], [2.087, 2.087, 1.476], [6.262, 6.262, 1.476], [6.262, 10.436, 1.476], [6.262, 2.087, 1.476], [2.087, 8.349, 2.952], [2.087, 0.0, 2.952], [2.087, 4.174, 2.952], [6.262, 8.349, 2.952], [6.262, 0.0, 2.952], [6.262, 4.174, 2.952], [4.174, 4.174, 4.428], [4.174, 8.349, 4.428], [4.174, 12.524, 4.428], [0.0, 4.174, 4.428], [0.0, 8.349, 4.428], [0.0, 0.0, 4.428], [4.164, 6.25, 5.886], [4.16, 10.449, 5.912], [4.205, 2.089, 5.886], [0.006, 6.252, 5.919], [0.021, 10.441, 5.92], [-0.008, 2.087, 5.905], [6.261, 2.138, 7.414], [6.237, 6.148, 7.373], [6.264, 10.438, 7.366], [2.112, 2.117, 7.332], [2.108, 6.252, 7.406], [2.094, 10.469, 7.438], [6.166, 8.313, 8.745], [2.152, 0.087, 8.876], [6.283, 0.012, 8.873], [2.125, 4.14, 8.865], [6.258, 4.123, 8.993], [2.104, 8.387, 8.936], [8.247, 7.621, 10.001], [4.228, 7.672, 10.285], [8.376, 0.255, 10.295], [4.27, 0.012, 10.406], [8.453, 4.502, 10.406], [4.088, 4.316, 10.508], [2.15, 9.267, 11.248], [4.032, 10.279, 11.976], [0.476, 10.656, 11.793], [2.395, 11.71, 12.038], [5.004, 6.047, 12.124], [8.145, 6.284, 12.191], [0.032, 2.015, 12.32], [4.33, 1.754, 12.388], [2.462, 5.696, 12.528], [5.915, 9.749, 12.997], [6.348, 7.577, 12.754], [1.696, 7.664, 12.749], [-0.17, 8.722, 12.338], [3.851, 8.158, 12.832], [2.195, 1.845, 12.94], [4.057, 3.773, 13.084], [0.677, 3.973, 12.957], [0.078, 12.412, 13.018], [6.379, 1.78, 13.216], [6.538, 4.372, 13.37], [2.257, 12.273, 14.497], [4.118, 6.097, 14.583], [6.088, 12.099, 14.398], [0.236, 1.808, 14.624], [0.237, 6.137, 14.704], [4.196, 1.632, 14.636], [4.082, 9.791, 14.895], [-0.054, 9.979, 14.588], [6.211, 7.976, 14.855], [2.085, 8.004, 14.874], [2.256, 3.628, 15.064], [6.43, 1.811, 15.801], [5.129, 3.839, 15.548], [7.76, 3.891, 15.703], [0.118, 12.226, 16.053], [1.918, 10.185, 16.177], [6.283, 10.106, 16.223], [6.338, 5.933, 16.223], [4.134, 12.073, 16.281], [2.171, 1.443, 16.379], [4.185, 7.783, 16.479], [-0.045, 8.099, 16.333], [2.174, 5.927, 16.422], [2.056, 8.14, 17.74], [6.264, 8.117, 17.797], [4.353, 2.016, 17.452], [0.016, 1.999, 17.534], [4.142, 10.025, 17.796], [-0.008, 10.138, 17.782], [6.351, 3.758, 17.737], [2.14, 3.719, 17.77], [0.044, 5.606, 17.797], [4.278, 5.465, 17.745], [2.104, 11.947, 17.967], [6.37, 12.232, 17.548], [2.181, 5.79, 19.196], [6.318, 5.868, 19.221], [4.384, 12.258, 19.072], [-0.092, 12.243, 19.191], [4.112, 7.825, 19.294], [0.005, 7.985, 19.327], [6.327, 1.687, 19.359], [2.165, 1.691, 19.226], [1.981, 9.942, 19.493], [6.262, 10.295, 19.194], [4.21, 3.596, 19.44], [0.087, 3.658, 19.449], [4.202, 10.265, 20.703], [-0.112, 10.308, 20.842], [6.318, 3.912, 20.782], [2.151, 3.791, 20.84], [6.255, 12.153, 20.909], [2.124, 12.104, 20.792], [0.05, 5.812, 20.836], [4.202, 5.783, 20.847], [2.052, 7.698, 20.9], [6.212, 7.84, 20.784], [4.202, 1.418, 20.974], [0.085, 1.455, 20.999]]}}], "notes_on_the_results": {"notes": ["in 1 of its 2 cells the two crystals have mixed, so the interface isn't abrupt: the barrier there is that of the mixed layer found, and not of the contact's own crystal and face, and the interface energy includes the heat of that reaction, as far as this thin cell and short search let it go"]}, "run_times": ["structure search with the learned potential PET-MAD, 2 runs (170 to 210 atoms): 1,384 to 1,397 s each on 16 vCPUs (AMD EPYC).", "r²SCAN relaxation in our DFT code (170 atoms): 256 s on 16 vCPUs (AMD EPYC).", "r²SCAN single point in our DFT code (170 atoms): 564 s on 60 vCPUs (AMD EPYC).", "r²SCAN relaxation in our DFT code (210 atoms): 285 s on 60 vCPUs (Intel Xeon).", "r²SCAN single point in our DFT code (210 atoms): 170 s on 60 vCPUs (AMD EPYC)."]}